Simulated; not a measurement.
{"formula": "Ag2Ga3", "space_group": "Fdd2", "property": "relaxed structure and formation energy", "method": {"name": "r²SCAN", "program": "dft", "known_error": "On alloys and other crystals with few anions or none in our tests, it missed measured formation enthalpies by 0.05 eV per atom and volumes by 1.5% on average. Its competing phases and elements may have used any of our builds. Put on one zero, their energies agreed within 0.13 meV per atom in nine of ten, but about one magnetic run in fifty ended in another state."}, "notes": ["DFT took every step of the relaxation. No distortion of lower symmetry was looked for, except any that an order of spins or orbitals brings, so the crystal may be unstable against one.", "The hull is built from a list of measured and predicted phases of these elements, in the same method. Most of those were relaxed by a learned potential and then loosely by DFT, which in a few left the potential's cell as it was.", "In our tests the cohesive energies of 22 transition metals missed by 0.4 eV per atom on average, and a compound carries its elements' errors in proportion.", "The states at the Fermi level are averaged over about 0.1 eV.", "A label such as Ga1 counts that element's sites, in the structure's order.", "The formation energy is relative to fcc Ag and α-Ga.", "Our list of phases has no other structure of this formula, so none was compared."], "caution": "Some of these results are doubtful; see the notes after them.", "structure": {"cell": {"a": 12.106, "b": 12.695, "c": 4.684}, "sites": [["Ag", "16b", 0.0471, 0.2068, 0], ["Ga", "8a", 0, 0, 0.0081], ["Ga", "16b", 0.0616, 0.0978, 0.4975]], "relaxed_in": "r²SCAN", "before_relaxation": {"source": "a calculated one from the Alexandria database", "space_group": "Fdd2", "cell": {"a": 11.518, "b": 13.46, "c": 4.791}, "sites": [["Ag", "16b", 0.0365, 0.2019, 0], ["Ga", "8a", 0, 0, 0.0245], ["Ga", "16b", 0.06, 0.0985, 0.5105]]}}, "values": {"formation_energy_eV_per_atom": 0.104, "energy_above_hull_meV_per_atom": 111, "cohesive_energy_eV_per_atom": 2.75, "band_gap_eV": 0.0, "states_at_fermi_level_per_eV_per_atom": 0.3, "unenhanced_sommerfeld_coefficient_mJ_per_K2_per_mol_of_atoms": 0.7, "density_g_per_cm3": 7.84, "volume_Å3_per_atom": 18.0, "magnetic_order": "none", "dimensions_of_bonding": 3, "is_polar": true, "nearest_neighbours_Å": {"Ag–Ga": 2.69, "Ga–Ga": 2.71}, "neighbours": {"Ag": "8 Ga (6 at 2.69 to 2.81 and 2 at 3.16 to 3.48 Å) and 2 Ag at 2.83 Å", "Ga1": "4 Ag (2 at 2.69 and 2 at 2.79 Å) and 6 Ga (2 at 2.71, 2 at 2.80 and 2 at 3.19 Å)", "Ga2": "6 Ga at 2.71 to 3.32 Å and 6 Ag (4 at 2.72 to 2.81 and 2 at 3.16 to 3.48 Å)"}, "lowest_mixture_of_other_formulas": [{"formula": "Ag3Ga", "space_group": "R3", "share_of_atoms": 0.533, "formation_energy_eV_per_atom": -0.014, "structure_is_by_analogy": true}, {"formula": "Ga", "share_of_atoms": 0.467}], "energy_above_that_mixture_meV_per_atom": 111, "lower_form_from_a_second_start": {"space_group": "Fddd", "origin_choice": 2, "cell": {"a": 4.771, "b": 9.066, "c": 16.452}, "sites": [["Ag", "16g", 0.125, 0.125, 0.324], ["Ga", "8a", 0.125, 0.125, 0.125], ["Ga", "16g", 0.125, 0.125, 0.5223]]}}, "notes_on_the_results": {"notes": ["Started from a learned potential's guess instead, DFT relaxes the crystal into another form, with space group Fddd and 17.79 Å³ per atom, which is 11 meV per atom lower, and which the energy above the hull doesn't count.", "Neighbours in that form: Ag has 8 Ga (6 at 2.70 to 2.86 and 2 at 3.26 to 3.27 Å) and 2 Ag at 2.92 Å. Ga1 has 6 Ag (4 at 2.70 and 2 at 3.27 Å) and 4 Ga at 2.92 Å. Ga2 has 4 Ga (2 at 2.66 and 2 at 2.92 Å) and 5 Ag (2 at 2.70, 2 at 2.86 and 1 at 3.26 Å).", "The other values and the later notes are of the crystal, and not of that form.", "No lower state came from starting with parallel spins."]}, "run_times": {"relaxation_and_ground_state": ["The learned potential PET-MAD, first guess at the structure, which DFT may not use (10 atoms): 17 s on 4 vCPUs (AMD EPYC).", "r²SCAN single point, 8 runs (10 atoms): from 11 s (240 k-points, light settings) to 64 s (240 k-points, spin-polarised, light settings) on 4 vCPUs (Intel Xeon), summing to 4.2 min.", "r²SCAN single point (10 atoms, 648 k-points): 10 s on 16 vCPUs (AMD EPYC).", "r²SCAN relaxation, 5 runs (10 atoms): from 23 s (225 k-points, 9 steps) to 44 s (256 k-points, 8 steps) on 16 vCPUs, summing to 2.8 min.", "r²SCAN relaxation, 2 runs (10 atoms, 81 k-points): 12 s (2 steps) and 32 s (8 steps) on 4 vCPUs (Intel Xeon).", "r²SCAN single point with band energies (10 atoms, 324 k-points, bands at 224 k-points): 40 s on 16 vCPUs (Intel Xeon).", "Together these used 79 vCPU-minutes."]}}